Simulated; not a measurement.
{"material": "Sc2Ni2In", "space_group": "P4/mbm (127)", "method": "Plane-wave PAW DFT in our DFT code, on a perfect, fully ordered crystal, which may really be disordered, or stable only at another pressure or temperature. The main method, r²SCAN, relaxed it at 0 K within its space group, and searched its primitive cell for a lower electronic or magnetic state. Its Fermi surface is in r²SCAN, PBEsol, LAK (the meta-GGA of Lebeda, Aschebrock and Kümmel), HSE06 and r²SCAN with spin–orbit coupling, all from that structure and any moments, with no further search. Spin–orbit coupling is left out unless it's named. The interpolated bands were cut into sheets at a row of energies, for a thermal mean at 295 K, and Chambers's formula was summed over the electrons' semiclassical orbits on them, without magnetic breakdown. Except in any section on phonons, the scattering isn't calculated. Every state is assumed to have either the same mean free path λ or the same relaxation time, whose size then cancels from the weak-field Hall coefficient. In r²SCAN, PBEsol, LAK and r²SCAN with spin–orbit coupling the sheets are the program's coarser ones, since the run with the usual ones failed. The Hall tensors for assumed scattering in r²SCAN, PBEsol, LAK and r²SCAN with spin–orbit coupling, at 295 K, and any bands' parts of them, come instead from further runs, in which our own code summed the weak-field limit of Chambers's formula over the sheets' triangles, with no orbits. Those sheets were cut at the usual accuracy, though in PBEsol, LAK and r²SCAN with spin–orbit coupling without the program's optional refinement.", "definitions": "The Hall tensor R is that of E = (R B) × J, and is negative for electrons. Its mean is a third of its trace. The Hall density is 1/|eR|, from that mean, and counts the carriers only for a single round pocket. ρλ is the resistivity times an equal path, and its mean is that of the mean conductivity. The Hall mobility is the size of the mean R over the mean resistivity, so in an anisotropic metal it mixes directions. It's left out where the anisotropy is extreme, or puts it above the mobility for every choice of axes. The ballistic conductance is per area of the named plane. x lies along a, y in the plane of a and b, and z at right angles to both.", "tests": "Our tests, as shares of a Hall tensor's largest component (or of 0.5e-10 m³/C, if that is more), for assumed scattering: in the main method, finer meshes and sheets moved about 4,000 metals' tensors at 0 K by a median 0.3%, about one in 100 by over 10%, and the worst by 56%. Our own sum over the triangles stands in for the orbits where the usual sheets failed, where ρλ differs over tenfold between directions, or where the tensors at 0 and 295 K lie very far apart. In PBEsol, VASP with BoltzTraP2 repeated 131 cells of up to 8 atoms within a median 2.5% for equal paths and 5% for equal times, though a tenth were over about 20% off, and the worst 73%. The finer settings moved the mean transverse magnetoresistance at 100 T nm by a median 0.3% of itself and up to 20%, where it's over 0.001%. HSE06's k-mesh is twice as coarse as the others', and neither it nor the phonons' meshes were tested.", "lab_check": "Our Hall coefficients missed their lab check, which was fixed beforehand for equal paths. In 15 nonmagnetic compounds at room temperature, two of them silicides and none an aluminide, the main method's differed from the measured ones by a median 59%, with one sign wrong, and 5 of 14 elements' signs were wrong too. For equal times the compounds' differed by 57%, with no sign wrong. With the phonons' own scattering they differed by 39%, with no sign wrong, in the 14 that gave a value. Most of the measurements are of films or were read off figures, and three doubtful ones were left out. Other studies of three of our worst misses, which we looked for only afterwards, differ from those used by up to tenfold and lie nearer to ours, so these figures may overstate our errors up to twofold.", "series": ["Crystals in P4/mbm with 2 In, 4 Ni and 4 X in the primitive cell: Hall coefficients"], "doubts": ["Some of these results are doubtful; see the notes after them."], "with_the_phonons'_scattering": "Its phonons weren't calculated, so its stability is unchecked too.", "Hall_coefficient_at_295_K_for_assumed_scattering_1e-10_m3_C": {"r²SCAN": {"equal_mean_free_paths": {"field along a": -0.634, "field along c": -9.99, "mean": -3.75}, "equal_relaxation_times": {"field along a": 0.017, "field along c": -14.0, "mean": -4.65}}, "PBEsol": {"equal_mean_free_paths": {"field along a": 0.343, "field along c": -6.28, "mean": -1.86}, "equal_relaxation_times": {"field along a": 0.257, "field along c": -8.34, "mean": -2.61}}, "LAK": {"equal_mean_free_paths": {"field along a": -1.87, "field along c": -14.5, "mean": -6.08}, "equal_relaxation_times": {"field along a": -0.29, "field along c": -20.1, "mean": -6.9}}, "HSE06": {"equal_mean_free_paths": {"field along a": -3.0, "field along c": -33.0, "mean": -13.0}, "equal_relaxation_times": {"field along a": -0.324, "field along c": -33.4, "mean": -11.3}}, "r²SCAN with spin–orbit coupling": {"equal_mean_free_paths": {"field along a": -0.242, "field along c": -10.5, "mean": -3.67}, "equal_relaxation_times": {"field along a": 0.154, "field along c": -15.2, "mean": -4.98}}}, "its_mean_for_equal_paths": {"sign": "All 5 methods with a value have it negative, though they share that assumption.", "range_across_methods_1e-10_m3_C": 11.1, "as_percent_of_their_mean_size": 200.0}, "from_that_mean": {"r²SCAN": {"sign": "as of electrons", "Hall_density_1e22_per_cm3": 1.66, "Hall_density_per_atom": 0.281, "Hall_mobility_for_each_nm_of_path_cm2_V_s": 2.12}, "PBEsol": {"sign": "as of electrons", "Hall_density_1e22_per_cm3": 3.35, "Hall_density_per_atom": 0.566, "Hall_mobility_for_each_nm_of_path_cm2_V_s": 1.12}, "LAK": {"sign": "as of electrons", "Hall_density_1e22_per_cm3": 1.03, "Hall_density_per_atom": 0.173, "Hall_mobility_for_each_nm_of_path_cm2_V_s": 3.32}, "HSE06": {"sign": "as of electrons", "Hall_density_1e22_per_cm3": 0.481, "Hall_density_per_atom": 0.0812, "Hall_mobility_for_each_nm_of_path_cm2_V_s": 6.04}, "r²SCAN with spin–orbit coupling": {"sign": "as of electrons", "Hall_density_1e22_per_cm3": 1.7, "Hall_density_per_atom": 0.287, "Hall_mobility_for_each_nm_of_path_cm2_V_s": 2.01}}, "by_band_in_r²SCAN_for_equal_paths": {"about": "The bands near the Fermi level, upwards in energy, but for those with next to no part. Two that a screw axis sticks together on a face of the zone count as one.", "bands": [{"percent_of_the_conductivity": 7.8, "part_of_the_mean_Hall_coefficient_1e-10_m3_C": 3.21}, {"percent_of_the_conductivity": 62.5, "part_of_the_mean_Hall_coefficient_1e-10_m3_C": -2.7}, {"percent_of_the_conductivity": 28.2, "part_of_the_mean_Hall_coefficient_1e-10_m3_C": -3.86}, {"percent_of_the_conductivity": 1.5, "part_of_the_mean_Hall_coefficient_1e-10_m3_C": -0.402}]}, "magnetoresistance": {"about": "The rise of the resistivity in a field, in % and to no finer than 0.001, for equal paths. It depends only on the field times the path. A mean is over fields and currents along x, y and z. These values have no lab check.", "transverse_mean": {"r²SCAN": {"100 T nm": 2.9, "1000 T nm": 49.0}, "PBEsol": {"100 T nm": 2.8, "1000 T nm": 53.0}, "LAK": {"100 T nm": 2.8, "1000 T nm": 43.0}, "HSE06": {"100 T nm": 1.8, "1000 T nm": 32.0}, "r²SCAN with spin–orbit coupling": {"100 T nm": 3.0, "1000 T nm": 48.0}}, "longitudinal_mean": {"r²SCAN": {"100 T nm": 0.81, "1000 T nm": 9.1}, "PBEsol": {"100 T nm": 0.77, "1000 T nm": 9.6}, "LAK": {"100 T nm": 0.8, "1000 T nm": 8.8}, "HSE06": {"100 T nm": 0.77, "1000 T nm": 9.5}, "r²SCAN with spin–orbit coupling": {"100 T nm": 0.64, "1000 T nm": 7.7}}, "in_r²SCAN_at_100_T_nm": {"field along x": {"current along x": 1.0, "current along y": 2.8, "current along z": 2.7}, "field along y": {"current along x": 2.8, "current along y": 1.0, "current along z": 2.7}, "field along z": {"current along x": 3.2, "current along y": 3.2, "current along z": 0.41}}}, "Fermi_surface": {"r²SCAN": {"rho_lambda_1e-16_ohm_m2": {"along a": 25.1, "along c": 11.1, "mean": 17.7}, "mean_speed_1e5_m_s": 4.35, "ballistic_conductance_1e15_S_m2": {"(001)": 0.522, "(100)": 0.313, "(110)": 0.302, "(101)": 0.525, "(111)": 0.512}}, "PBEsol": {"rho_lambda_1e-16_ohm_m2": {"along a": 22.1, "along c": 11.2, "mean": 16.7}, "mean_speed_1e5_m_s": 4.0, "ballistic_conductance_1e15_S_m2": {"(001)": 0.524, "(100)": 0.348, "(110)": 0.336, "(101)": 0.536, "(111)": 0.527}}, "LAK": {"rho_lambda_1e-16_ohm_m2": {"along a": 28.0, "along c": 10.9, "mean": 18.3}, "mean_speed_1e5_m_s": 4.41, "ballistic_conductance_1e15_S_m2": {"(001)": 0.526, "(100)": 0.287, "(110)": 0.278, "(101)": 0.523, "(111)": 0.506}}, "HSE06": {"rho_lambda_1e-16_ohm_m2": {"along a": 37.0, "along c": 11.7, "mean": 21.5}, "mean_speed_1e5_m_s": 5.94, "ballistic_conductance_1e15_S_m2": {"(001)": 0.482, "(100)": 0.225, "(110)": 0.214, "(101)": 0.469, "(111)": 0.449}}, "r²SCAN with spin–orbit coupling": {"rho_lambda_1e-16_ohm_m2": {"along a": 25.7, "along c": 11.6, "mean": 18.3}, "mean_speed_1e5_m_s": 4.23, "ballistic_conductance_1e15_S_m2": {"(001)": 0.497, "(100)": 0.303, "(110)": 0.294, "(101)": 0.502, "(111)": 0.491}}}, "at_0_K": {"Hall_coefficient_1e-10_m3_C": {"r²SCAN": {"equal_mean_free_paths": {"field along a": -1.66, "field along c": -11.7, "mean": -5.02}, "equal_relaxation_times": {"field along a": -0.188, "field along c": -16.5, "mean": -5.62}}}, "largest_change_of_a_component_with_finer_meshes_and_sheets_in_r²SCAN": {"equal_mean_free_paths": {"1e-10_m3_C": 0.045, "percent_of_the_largest_component": 0.4}, "equal_relaxation_times": {"1e-10_m3_C": 0.044, "percent_of_the_largest_component": 0.3}}}, "copper_calculated_likewise": {"Hall_coefficient_at_295_K_1e-10_m3_C": {"with_the_phonons'_scattering": {"r²SCAN": -0.399, "PBEsol": -0.389, "RPBE": -0.477}, "equal_mean_free_paths": {"r²SCAN": -0.357, "PBEsol": -0.358, "LAK": -0.35, "HSE06": -0.375}, "equal_relaxation_times": {"r²SCAN": -0.452, "PBEsol": -0.453, "LAK": -0.444, "HSE06": -0.472}}, "transverse_magnetoresistance_at_100_T_nm_percent": {"r²SCAN": 0.027, "PBEsol": 0.027, "LAK": 0.027, "HSE06": 0.028}}, "structure_in_r²SCAN": {"conventional_cell": {"lengths_A": [7.1454, 7.1454, 3.3087], "angles_deg": [90.0, 90.0, 90.0]}, "primitive_vectors_A": [[7.1454, 0.0, 0.0], [0.0, 7.1454, 0.0], [0.0, 0.0, 3.3087]], "fractional_sites": [["Sc", 0.1702, 0.6702, 0.0], ["Sc", 0.8298, 0.3298, 0.0], ["Sc", 0.3298, 0.1702, 0.0], ["Sc", 0.6702, 0.8298, 0.0], ["Ni", 0.3771, 0.8771, 0.5], ["Ni", 0.6229, 0.1229, 0.5], ["Ni", 0.1229, 0.3771, 0.5], ["Ni", 0.8771, 0.6229, 0.5], ["In", 0.0, 0.0, 0.5], ["In", 0.5, 0.5, 0.5]]}, "notes_on_the_results": {"doubts": ["In HSE06 the program warned of a possible lower state, with a gap or unpaired spins, though true metals can get that warning too. None was searched for.", "In r²SCAN its ρλ differs 2.3-fold between directions, so a polycrystal's Hall coefficient can lie far from this mean."]}, "run_times": ["r²SCAN relaxation of the crystal, with a search for lower electronic states, in our DFT code (10 atoms): 1,278 s on 32 vCPUs (Intel Xeon).", "r²SCAN Fermi sheets at 295 K, with their orbits in a magnetic field, in our DFT code, in which at least one calculation stopped for want of memory: 62 s on 16 vCPUs (AMD EPYC).", "r²SCAN Fermi sheets at 295 K, with their orbits in a magnetic field, in our DFT code (10 atoms): 98 s on 16 vCPUs (Intel Xeon).", "r²SCAN Fermi sheets at 0 K, with their orbits in a magnetic field, in our DFT code, 2 runs (10 atoms): 43 to 57 s each on 16 vCPUs (AMD EPYC, Intel Xeon).", "PBEsol Fermi sheets at 295 K, with their orbits in a magnetic field, in our DFT code, in which at least one calculation stopped for want of memory: 42 s on 16 vCPUs (AMD EPYC).", "PBEsol Fermi sheets at 295 K, with their orbits in a magnetic field, in our DFT code (10 atoms): 43 s on 16 vCPUs (Intel Xeon).", "LAK Fermi sheets at 295 K, with their orbits in a magnetic field, in our DFT code, in which at least one calculation stopped for want of memory: 58 s on 16 vCPUs (AMD EPYC).", "LAK Fermi sheets at 295 K, with their orbits in a magnetic field, in our DFT code (10 atoms): 82 s on 16 vCPUs (Intel Xeon).", "HSE06 Fermi sheets at 295 K, with their orbits in a magnetic field, in our DFT code (10 atoms): 498 s on 16 vCPUs (Intel Xeon).", "r²SCAN with spin–orbit coupling Fermi sheets at 295 K, with their orbits in a magnetic field, in our DFT code, in which at least one calculation stopped for want of memory: 117 s on 16 vCPUs (AMD EPYC).", "r²SCAN with spin–orbit coupling Fermi sheets at 295 K, with their orbits in a magnetic field, in our DFT code (10 atoms): 119 s on 16 vCPUs (Intel Xeon).", "r²SCAN Fermi sheets at 295 K, for the sum over their triangles, in our DFT code (10 atoms): 261 s on 16 vCPUs (AMD EPYC 9755).", "PBEsol Fermi sheets at 295 K, for the sum over their triangles, in our DFT code (10 atoms): 98 s on 16 vCPUs (AMD EPYC).", "LAK Fermi sheets at 295 K, for the sum over their triangles, in our DFT code (10 atoms): 241 s on 16 vCPUs (Intel Xeon).", "r²SCAN with spin–orbit coupling Fermi sheets at 295 K, for the sum over their triangles, in our DFT code, in which at least one calculation stopped for want of memory: 206 s on 16 vCPUs (Intel Xeon).", "r²SCAN with spin–orbit coupling Fermi sheets at 295 K, for the sum over their triangles, in our DFT code (10 atoms): 91 s on 32 vCPUs (Intel Xeon)."]}